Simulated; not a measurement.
{"formula": "BaMnF4", "space_group": "I4/mcm", "property": "effective masses", "method": {"name": "r²SCAN+U without spin–orbit coupling or phonons, as the bare bands' conductivity masses, averaged over each edge's carriers at 300 K", "program": "The DFT code and BoltzTraP2 26.3.1"}, "notes": ["A carrier's mass is the harmonic mean over directions.", "The distance to the next band is the least at one k-point, among the states within 0.1 eV of the edge.", "The moments are held in their order, which a real crystal may have lost at 300 K. Another order, even of nearly the same energy, can halve or double a heavy mass.", "These masses can depend strongly on the U, and with the same U two codes differed by a quarter in one of our tests. Real carriers in such a crystal may hop as small polarons, which are left out.", "Coordinates of k are in the reciprocal axes of the conventional cell.", "The remaining notes are on the crystal's structure and ground state.", "In our tests on five chlorides and bromides, the gap in r²SCAN with a U was up to 1.5 eV too narrow. We have tested no fluoride, whose gap may be several eV too narrow.", "r²SCAN+U can choose the wrong magnetic order, or give one to a crystal that really has none."], "caution": "Some of these results are doubtful; see the notes after them.", "structure": {"cell": {"a": 5.91, "c": 11.589}, "sites": [["Ba", "4a", 0, 0, 0.25], ["Mn", "4d", 0, 0.5, 0], ["F", "16l", 0.182, 0.682, 0.1184]], "relaxed_in": "r²SCAN+U (U = 1.7 eV on Mn)", "starting_structure": "a calculated one from the Open Quantum Materials Database"}, "values": {"electron_mass_mₑ": 0.65, "electron_masses_by_direction_mₑ": {"in the ab plane": 0.64, "along c": 0.69}, "electron_density_of_states_mass_mₑ": 0.64, "effective_density_of_conduction_states_at_300_K_per_cm3": 1.3e+19, "conduction_bottom_at": "Γ", "distance_to_the_next_conduction_band_of_its_spin_eV": 1.34, "hole_mass_mₑ": 11, "hole_masses_by_direction_mₑ": {"in the ab plane": 22, "along c": 5.4}, "hole_density_of_states_mass_mₑ": 15, "effective_density_of_valence_states_at_300_K_per_cm3": 1.4e+21, "valence_top_at": "zone-boundary point k = (0.5, 0.5, 0)", "distance_to_the_next_valence_band_of_its_spin_eV": 1.52}, "ground_state": {"method": "r²SCAN+U", "program": "dft", "energy_above_hull_meV_per_atom": 81, "magnetic_order": "antiferromagnetic"}, "notes_on_the_results": {"notes": ["The remaining notes are on the crystal's structure and ground state.", "The crystal lies 81 meV per atom above another structure of this formula, a measured one (COD 2104461) in space group Cmc2_1."], "on_the_method": {"known_error": "We have no test on magnets or on bands as narrow as its holes', whose masses depend strongly on the functional and the U, and whose real carriers often hop as small polarons."}}, "run_times": {"this_property": ["r²SCAN+U single point with band energies, 5 runs (12 atoms, 200 k-points, spin-polarised): from 12 s (bands at 100 k-points) to 45 s (bands at 266 k-points) on 16 vCPUs, summing to 2.3 min.", "BoltzTraP2, band interpolation and Boltzmann transport (12 atoms, 4 bands, 378 irreducible k-points): 4 s on 4 vCPUs (AMD EPYC).", "Together these used 37 vCPU-minutes."]}}